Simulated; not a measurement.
{"formula": "KAg2HfF8", "space_group": "P-1", "property": "magnetic ground state among collinear orders", "method": {"name": "r²SCAN", "program": "dft", "known_error": "On insulators without a U in our tests, it told rightly whether a magnet has a net moment or is an antiferromagnet in 124 of 135, missed measured ordered moments by 0.4 μB on average, and gave an order to 9 of 22 that really have none. Its competing phases and elements may have used any of our builds. Put on one zero, their energies agreed within 0.13 meV per atom in nine of ten, but about one magnetic run in fifty ended in another state."}, "notes": ["The moments are spins alone, and a site's is that within a sphere whose radius is about 0.4 of its atom's shortest bond.", "A label such as F4 counts that element's sites, in the structure's order.", "The values with spin–orbit coupling rest on a further run, with no atom moved and the spins started along c. All the others leave it out."], "caution": "Some of these results are doubtful; see the notes after them.", "values": {"magnetic_order": "antiferromagnetic", "kind_of_order_is_decided_in_this_method": false, "net_moment_μB_per_formula_unit": 0.0, "site_moments_μB": {"Ag": [0.3, -0.3], "F4": [0.15, -0.15]}, "with_spin_orbit": {"sizes_of_spin_moments_μB": {"Ag": 0.29, "F": {"from": 0.0, "to": 0.15}}}, "without_it_on_the_same_k_points": {"sizes_of_spin_moments_μB": {"Ag": 0.3, "F": {"from": 0.0, "to": 0.15}}}, "list_of_orders": [{"order": "the ground state's order (spins opposed in none of the Ag–Ag pairs at 3.58 Å, all at 4.00 Å, none at 4.74 Å and all at 5.37 Å)", "energy_meV_per_magnetic_atom": -0.7}, {"order": "spins opposed in none of the Ag–Ag pairs at 3.58 Å, all at 4.00 Å, all at 4.74 Å and all at 5.37 Å", "energy_meV_per_magnetic_atom": -0.7}, {"order": "spins opposed in none of the Ag–Ag pairs at 3.58 Å, all at 4.00 Å, none at 4.74 Å and none at 5.37 Å", "energy_meV_per_magnetic_atom": -0.6}, {"order": "spins opposed in none of the Ag–Ag pairs at 3.58 Å, all at 4.00 Å, all at 4.74 Å and none at 5.37 Å", "energy_meV_per_magnetic_atom": -0.5}, {"order": "parallel spins", "energy_meV_per_magnetic_atom": 0}, {"order": "spins opposed in all of the Ag–Ag pairs at 3.58 Å, none at 4.00 Å, none at 4.74 Å and none at 5.37 Å", "energy_meV_per_magnetic_atom": 82}]}, "structure": {"cell": {"a": 4.739, "b": 5.372, "c": 7.545, "alpha": 94.5, "beta": 91.74, "gamma": 93.69}, "sites": [["K", "1a", 0, 0, 0], ["Ag", "2i", 0.4637, 0.4926, 0.763], ["Hf", "1b", 0, 0, 0.5], ["F", "2i", 0.1242, 0.7737, 0.2988], ["F", "2i", 0.1545, 0.7951, 0.6856], ["F", "2i", 0.3519, 0.2365, 0.5069], ["F", "2i", 0.4821, 0.2644, -0.0047]], "relaxed_in": "r²SCAN", "starting_structure": "a calculated one from the Alexandria database"}, "ground_state": {"method": "r²SCAN", "program": "dft", "energy_above_hull_meV_per_atom": 77}, "notes_on_the_results": {"notes": ["By their coarse meshes of k-points, the list's energies can be several meV off.", "The magnetic order is undecided, since the lowest states are too close to rank with confidence. One of them has a net moment of 1.0 μB per formula unit, and the values are for another. Spins are parallel out to 3.58 Å, and opposed in all of the Ag–Ag pairs at 4.00 Å and in none at 4.74 Å. The spins form (0 1 −1) layers 2.1 to 2.5 Å apart, two up and two down.", "This is the lowest state found from 20 collinear starts. The list's distances and energies, per Ag, are from rougher runs with fewer k-points, on the structure relaxed from parallel spins. With the full k-points, and relaxed only where that promised a gain, this state lies 0.7 meV per Ag below parallel spins. Relaxing this order promised next to no gain, so its structure is the one to which the parallel start relaxed. The gap depends on the order: in r²SCAN and on the same k-points, another state, with a net moment of 1.0 μB per formula unit, has a gap that is 0.22 eV narrower. The list leaves out further states, from −0.4 up. In the list, the state at +82 is a metal.", "Where a spin is spread over several atoms, as here, the gap in r²SCAN was typically about half of HSE06's in our tests."]}}